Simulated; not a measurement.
{"material": "amorphous SiO₂/largely crystalline HfO₂ with an oxide layer of 75% Gd and 25% Sr", "family": "dipole layers between amorphous silica and largely crystalline hafnia", "design": {"dopant": "Sr", "codopant": "Gd", "share": 75}, "added_cations_1e14_per_cm2": {"Gd": 5.44, "Sr": 1.81}, "method": "Learned potentials made this structure. NEP89 quenched the two films, and PET-MAD relaxed them, and then, with every mass set to 25 u, melted the middle of the stack at 5000 K, held it at 3200 K for 4.5 ps, cooled it to 1400 K in 9 ps and then to 100 K, and relaxed it. r²SCAN in VASP at 420 eV (PAW, Γ point, dipole correction) then relaxed it for up to 12 steps, towards 0.12 eV/Å. Atoms tagged 0 stayed where the potentials put them, and those tagged 2 moved as one body. A threshold shift is the vacuum step of a blank, which is the same stack with a layer of HfO₂, less this stack's. The learned potential is poor for open 4f shells, so it melted Y in place of Gd, and only the DFT relaxation tells the two apart. There Gd is trivalent, with its 4f electrons held in the core, so their levels are left out of the gap. Our DFT code has no PAW file of Eu, Gd or Yb with 4f in the core, so VASP calculated these cells. The undoped ones are our DFT code's.", "check_against_measurements": "This method missed its check: for six elements, differences between mean shifts were 0.32 V off, where 0.25 was allowed and predicting no change gives 0.44. That supports a large change's direction, and not its size. The other quantities are unchecked. Measured with Gd alone, in other stacks: about −0.35 V from a cap of unknown dose, though +0.11 V without the gate's silicon overlayer (Caraveo-Frescas et al., Applied Physics Letters, 2012). Measured with Sr alone, in other stacks: the most negative of five caps of unknown dose (Kirsch et al., Applied Physics Letters, 2008), whose shifts were 0.25 to 0.6 V in size (Sivasubramani et al., VLSI Symposium 2007).", "limits": "There is no silicon channel, gate metal or fixed charge, and the layer was put at the interface by hand. The potentials have no explicit long-range electrostatics. PET-MAD's energies favour large dipoles more than r²SCAN's do, so it probably exaggerates differences between layers. The slab's free faces can set its gap. The melt's height is fixed by an assumed volume for each oxide, which the added thickness mostly repeats.", "note": "This is one small glass. Its step scatters from glass to glass by 0.6 to 1.2 V, depending on the layer, so only the mean of many is a prediction. A state's shares are of its weight inside VASP's PAW spheres, and another division would give other shares.", "zero_of_the_shifts": "The blank only adds HfO₂ to HfO₂, which should shift nothing, yet its vacuum step lies 0.26 ± 0.05 V from that of the stack with no layer, for an unknown cause. So the zero of these shifts is unsure by about that much, and those from the blank were mostly more negative than the measured ones.", "threshold_shift_of_all_cells_V": {"mean": -0.618, "standard_error": 0.074, "cells": 128, "mean_from_the_stack_with_no_layer": -0.353}, "r2SCAN": {"vacuum_step_hafnia_less_silica_eV": -1.205, "slab_gap_eV": 3.378, "highest_filled_state_shares": {"Si": 0.0, "O": 0.9, "Hf": 0.01, "Sr": 0.0, "Gd": 0.08}, "lowest_empty_state_shares": {"Si": 0.0, "O": 0.19, "Hf": 0.79, "Sr": 0.0, "Gd": 0.01}, "threshold_shift_V": -0.877, "largest_force_left_eV_per_angstrom": 0.231, "dopants": {"Gd": {"effective_coordination_number": 5.29, "oxygen_bond_angstrom": 2.246, "share_of_its_oxygens_on_Si": 0.29, "share_of_its_oxygens_on_Hf": 0.71}, "Sr": {"effective_coordination_number": 6.09, "oxygen_bond_angstrom": 2.601, "share_of_its_oxygens_on_Si": 0.67, "share_of_its_oxygens_on_Hf": 0.5}}, "Si_O_Si_bridges": 41, "oxygens_on_one_Si": 13, "O_O_bonds": 0}, "structure_from_the_learned_potentials": {"cell_angstrom": [10.5, 10.5, 29.0], "elements": "Si Si Si O O Si O Si O O O O O Si O Si O Si O O O Si O O Si O O O O O Si Si Si O Si Si O Si O O O O Si O Si O O O O O Si Si O O O Si Si O O O Si O O Si O O O O O O O O Hf O O O Hf O O O O O O O O O O O Hf Hf O O O O Hf O Hf Hf Hf Hf Hf O O O O Hf O Hf O Hf Hf O O O O Hf O O Hf O Hf Hf Hf O O Hf Hf O Hf Hf O O O O Hf O O O O O O O O O Sr Gd O O O Gd O Gd O O O O Gd Gd O O Gd Sr O", "tags": "1000001001111010101000100000111111001100000110100011111111101111011010001222122122122221111112211121212112121222112111222112211122122121112212211111111111111111111", "positions_angstrom": [[0.289, 5.775, 16.145], [4.351, 6.326, 8.78], [2.448, 8.462, 7.931], [2.838, 4.144, 6.091], [7.627, 9.33, 5.233], [5.653, 1.527, 7.68], [5.233, 0.685, 8.981], [7.677, 0.293, 5.927], [6.146, 0.677, 6.361], [0.631, 2.738, 14.184], [0.253, 1.444, 11.802], [4.045, 6.422, 10.37], [9.953, 4.359, 16.32], [7.079, 5.138, 6.033], [0.858, 6.715, 12.714], [1.261, 4.443, 6.341], [2.229, 3.97, 10.318], [0.442, 7.311, 6.282], [3.278, 0.591, 10.649], [1.574, 8.473, 6.547], [0.241, 3.421, 5.539], [9.214, 2.897, 5.856], [8.757, 6.337, 12.279], [8.537, 1.519, 5.197], [8.112, 7.9, 5.863], [5.745, 7.101, 8.621], [7.882, 7.853, 7.484], [10.353, 6.924, 7.732], [10.188, 3.491, 10.201], [9.504, 8.514, 13.329], [0.223, 7.334, 9.35], [8.963, 7.946, 14.778], [7.357, 6.234, 11.424], [0.604, 5.913, 9.986], [7.291, 6.694, 8.473], [4.309, 4.074, 6.769], [6.213, 7.345, 11.738], [10.033, 7.436, 12.204], [3.362, 9.729, 8.279], [4.557, 2.524, 7.082], [8.149, 4.062, 5.472], [8.451, 0.153, 7.345], [8.473, 1.536, 8.214], [9.973, 8.015, 10.654], [4.144, 10.19, 9.6], [7.405, 5.312, 7.625], [1.442, 8.38, 9.185], [3.285, 7.091, 7.845], [7.002, 2.208, 8.283], [9.685, 7.836, 5.429], [4.652, 7.627, 11.345], [9.584, 2.156, 10.929], [7.937, 6.475, 9.902], [3.185, 4.986, 12.79], [8.454, 2.542, 11.992], [1.155, 1.61, 13.142], [3.869, 1.539, 11.793], [9.038, 1.238, 9.703], [4.439, 3.037, 11.28], [4.376, 4.826, 8.204], [3.067, 3.917, 11.68], [6.752, 4.807, 11.706], [4.75, 8.972, 10.414], [0.853, 4.4, 9.565], [0.984, 4.418, 7.96], [4.976, 1.015, 12.783], [2.548, 2.373, 12.443], [9.368, 2.627, 7.454], [9.502, 8.874, 15.962], [7.318, 6.586, 5.299], [1.026, 5.926, 5.703], [5.529, 4.662, 5.844], [4.015, 8.151, 18.548], [3.823, 6.387, 21.981], [6.31, 1.141, 23.74], [3.823, 9.887, 21.982], [6.68, 2.987, 19.694], [6.352, 6.388, 21.783], [1.105, 6.383, 21.804], [5.266, 4.724, 19.971], [6.309, 4.639, 23.737], [3.51, 1.133, 23.801], [7.967, 10.093, 18.08], [8.75, 8.135, 23.803], [1.064, 4.634, 23.76], [6.31, 8.144, 23.733], [9.079, 2.88, 21.989], [7.436, 1.179, 20.024], [6.724, 9.804, 19.654], [2.6, 6.708, 13.995], [9.98, 1.387, 16.372], [10.474, 4.781, 20.054], [7.822, 4.656, 19.923], [6.352, 9.894, 21.779], [2.361, 6.384, 23.384], [5.302, 8.057, 20.185], [1.46, 6.386, 19.67], [9.235, 4.597, 18.429], [10.197, 1.132, 22.283], [9.333, 1.08, 18.318], [7.602, 9.885, 23.368], [2.66, 8.037, 20.006], [1.106, 9.885, 21.803], [2.593, 3.226, 17.73], [5.05, 10.072, 18.635], [2.361, 2.883, 23.383], [5.002, 0.983, 16.102], [10.194, 4.632, 22.286], [2.226, 1.213, 16.285], [7.602, 6.385, 23.37], [2.361, 9.884, 23.384], [9.079, 9.883, 21.987], [0.055, 7.941, 20.008], [7.007, 3.575, 14.524], [6.354, 2.883, 21.781], [1.505, 2.869, 19.716], [5.147, 2.445, 18.538], [7.804, 8.091, 19.808], [7.602, 2.882, 23.37], [3.51, 8.134, 23.8], [4.941, 4.637, 22.264], [3.971, 4.591, 18.319], [6.698, 6.432, 19.594], [1.107, 2.879, 21.801], [3.825, 2.886, 21.985], [0.943, 2.731, 16.291], [3.752, 1.008, 17.674], [2.546, 4.574, 19.978], [4.94, 8.138, 22.262], [4.942, 1.137, 22.263], [0.268, 6.299, 17.728], [1.066, 8.136, 23.761], [8.748, 4.632, 23.801], [5.249, 4.388, 16.768], [10.195, 8.135, 22.286], [8.067, 6.179, 17.903], [10.427, 1.198, 20.132], [2.031, 8.31, 14.969], [1.066, 1.136, 23.76], [8.752, 1.131, 23.802], [2.976, 6.343, 18.164], [9.08, 6.384, 21.991], [3.508, 4.636, 23.798], [0.095, 9.997, 18.054], [9.275, 4.345, 13.736], [9.246, 8.192, 18.135], [0.111, 2.907, 18.264], [7.973, 2.889, 18.006], [3.699, 7.906, 12.581], [6.069, 6.233, 15.856], [9.781, 6.518, 15.105], [0.961, 9.923, 15.847], [1.684, 0.276, 13.779], [7.415, 7.608, 14.876], [4.351, 6.934, 14.998], [2.818, 9.556, 17.639], [6.365, 2.599, 16.351], [6.438, 2.931, 12.563], [5.54, 6.884, 17.947], [2.679, 1.259, 19.55], [1.472, 9.875, 19.659], [4.125, 9.644, 14.407], [1.672, 5.386, 15.454]]}, "structure_after_r2SCAN": {"cell_angstrom": [10.5, 10.5, 29.0], "elements": "Si Si Si O O Si O Si O O O O O Si O Si O Si O O O Si O O Si O O O O O Si Si Si O Si Si O Si O O O O Si O Si O O O O O Si Si O O O Si Si O O O Si O O Si O O O O O O O O Hf O O O Hf O O O O O O O O O O O Hf Hf O O O O Hf O Hf Hf Hf Hf Hf O O O O Hf O Hf O Hf Hf O O O O Hf O O Hf O Hf Hf Hf O O Hf Hf O Hf Hf O O O O Hf O O O O O O O O O Sr Gd O O O Gd O Gd O O O O Gd Gd O O Gd Sr O", "tags": "1000001001111010101000100000111111001100000110100011111111101111011010001222122122122221111112211121212112121222112111222112211122122121112212211111111111111111111", "positions_angstrom": [[0.167, 5.825, 16.057], [4.351, 6.326, 8.78], [2.448, 8.462, 7.931], [2.838, 4.144, 6.091], [7.627, 9.33, 5.233], [5.653, 1.527, 7.68], [5.244, 0.673, 8.978], [7.677, 0.293, 5.927], [6.146, 0.677, 6.361], [0.606, 2.748, 14.103], [0.276, 1.369, 11.763], [4.024, 6.419, 10.364], [9.816, 4.41, 16.216], [7.079, 5.138, 6.033], [0.81, 6.732, 12.67], [1.261, 4.443, 6.341], [2.235, 4.059, 10.293], [0.442, 7.311, 6.282], [3.246, 0.62, 10.598], [1.574, 8.473, 6.547], [0.241, 3.421, 5.539], [9.214, 2.897, 5.856], [8.715, 6.387, 12.266], [8.537, 1.519, 5.197], [8.112, 7.9, 5.863], [5.745, 7.101, 8.621], [7.882, 7.853, 7.484], [10.353, 6.924, 7.732], [10.222, 3.443, 10.202], [9.466, 8.582, 13.25], [0.204, 7.339, 9.343], [8.851, 8.033, 14.677], [7.338, 6.244, 11.391], [0.488, 5.901, 9.988], [7.291, 6.694, 8.473], [4.309, 4.074, 6.769], [6.168, 7.32, 11.727], [9.996, 7.477, 12.159], [3.362, 9.729, 8.279], [4.557, 2.524, 7.082], [8.149, 4.062, 5.472], [8.451, 0.153, 7.345], [8.473, 1.536, 8.214], [9.947, 8.061, 10.615], [4.139, 10.195, 9.595], [7.405, 5.312, 7.625], [1.458, 8.347, 9.195], [3.285, 7.091, 7.845], [7.002, 2.208, 8.283], [9.685, 7.836, 5.429], [4.614, 7.628, 11.337], [9.608, 2.114, 10.923], [7.947, 6.514, 9.893], [3.202, 4.996, 12.795], [8.505, 2.529, 12.006], [1.176, 1.623, 13.089], [3.845, 1.567, 11.738], [9.032, 1.217, 9.697], [4.421, 3.062, 11.215], [4.376, 4.826, 8.204], [3.072, 3.964, 11.646], [6.767, 4.787, 11.579], [4.729, 8.981, 10.424], [0.832, 4.408, 9.558], [0.984, 4.418, 7.96], [4.943, 1.022, 12.726], [2.532, 2.42, 12.375], [9.368, 2.627, 7.454], [9.354, 8.989, 15.852], [7.318, 6.586, 5.299], [1.026, 5.926, 5.703], [5.529, 4.662, 5.844], [3.904, 8.151, 18.412], [3.684, 6.424, 21.844], [6.171, 1.178, 23.603], [3.684, 9.924, 21.846], [6.536, 3.03, 19.576], [6.213, 6.425, 21.646], [0.966, 6.42, 21.667], [5.148, 4.762, 19.846], [6.17, 4.676, 23.6], [3.371, 1.171, 23.664], [7.845, 10.165, 17.994], [8.61, 8.172, 23.666], [0.925, 4.671, 23.623], [6.171, 8.181, 23.596], [8.94, 2.918, 21.852], [7.216, 1.217, 19.935], [6.597, 9.834, 19.546], [2.535, 6.713, 13.954], [9.856, 1.462, 16.26], [10.36, 4.803, 19.935], [7.698, 4.684, 19.819], [6.212, 9.932, 21.642], [2.222, 6.422, 23.247], [5.171, 8.08, 20.052], [1.35, 6.426, 19.562], [9.096, 4.615, 18.329], [10.058, 1.169, 22.146], [9.239, 1.122, 18.178], [7.463, 9.923, 23.231], [2.556, 8.056, 19.866], [0.967, 9.923, 21.666], [2.372, 3.412, 17.62], [4.926, 10.095, 18.532], [2.222, 2.92, 23.246], [4.867, 1.018, 15.994], [10.055, 4.669, 22.149], [2.09, 1.291, 16.29], [7.463, 6.422, 23.233], [2.222, 9.922, 23.247], [8.94, 9.92, 21.85], [-0.056, 7.974, 19.897], [6.932, 3.713, 14.433], [6.215, 2.921, 21.644], [1.365, 2.954, 19.593], [4.994, 2.492, 18.416], [7.664, 8.12, 19.694], [7.463, 2.919, 23.233], [3.37, 8.172, 23.663], [4.802, 4.674, 22.127], [3.837, 4.64, 18.202], [6.574, 6.457, 19.482], [0.968, 2.916, 21.664], [3.686, 2.923, 21.848], [0.837, 2.808, 16.212], [3.669, 1.008, 17.581], [2.44, 4.632, 19.894], [4.801, 8.176, 22.125], [4.803, 1.174, 22.126], [0.162, 6.332, 17.635], [0.926, 8.173, 23.624], [8.609, 4.669, 23.664], [5.071, 4.393, 16.639], [10.056, 8.172, 22.149], [7.933, 6.183, 17.788], [10.293, 1.251, 20.006], [1.903, 8.286, 14.892], [0.927, 1.173, 23.624], [8.613, 1.168, 23.665], [2.846, 6.378, 18.045], [8.94, 6.421, 21.854], [3.369, 4.673, 23.662], [-0.016, 10.053, 17.936], [9.269, 4.391, 13.656], [9.118, 8.233, 18.027], [-0.042, 2.951, 18.154], [7.843, 2.92, 17.92], [3.641, 7.901, 12.556], [6.024, 6.219, 15.731], [9.655, 6.605, 15.05], [0.883, 9.954, 15.763], [1.784, 0.324, 13.737], [7.296, 7.715, 14.721], [4.251, 6.991, 14.99], [2.735, 9.574, 17.489], [6.269, 2.637, 16.231], [6.446, 2.918, 12.493], [5.425, 6.888, 17.833], [2.561, 1.366, 19.393], [1.394, 9.932, 19.535], [4.068, 9.647, 14.357], [1.525, 5.387, 15.331]]}, "run_times": ["melt and quench of 2 cells with the learned potential PET-MAD, 64 runs (163 atoms): 2,127 to 6,183 s each on 4 vCPUs (AMD EPYC, Intel Xeon).", "r²SCAN relaxation in VASP, 128 runs (163 atoms): 764 to 6,133 s each on 16 vCPUs (AMD EPYC, Intel Xeon).", "HSE06 single point in VASP, 4 runs (163 atoms): 1,410 to 1,821 s each on 16 vCPUs (AMD EPYC, Intel Xeon)."]}